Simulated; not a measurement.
{"formula": "TiNiAl2", "space_group": "P4/mmm", "property": "plasma frequency and Fermi velocity", "method": {"name": "r²SCAN", "program": "The DFT code and BoltzTraP2 26.3.1", "known_error": "In our tests on 28 metals, its plasma frequencies missed the measured ones by 13% in the median and were mostly too high, most of all in the magnets Fe and FeSn, at 1.7 and 2.6 times the measured."}, "notes": ["BoltzTraP2 interpolated the bands from 175 irreducible k-points. The sums over the Fermi surface are at 300 K, without spin–orbit coupling. The plasma frequency is Drude's, unscreened. All electrons are taken to have one mean free path λ, which isn't calculated. Correlations that make electrons heavier are left out.", "These are the figures of the magnetic order that is given, and can change much with that order."], "caution": "The crystal's structure or ground state is in some doubt; see the notes after the results.", "structure": {"cell": {"a": 3.845, "c": 3.789}, "sites": [["Ti", "1a", 0, 0, 0], ["Ni", "1c", 0.5, 0.5, 0], ["Al", "2e", 0, 0.5, 0.5]], "relaxed_in": "r²SCAN", "starting_structure": "a calculated one from the Alexandria database"}, "values": {"plasma_frequency_eV": 3.82, "rms_fermi_velocity_1e5_m_per_s": 4.23, "resistivity_times_mean_free_path_1e-16_ohm_m2": 15.4, "lowest_plasma_frequency_eV": 2.71, "highest_plasma_frequency_eV": 4.27, "resistivity_times_mean_free_path_along_best_axis_1e-16_ohm_m2": 12.8, "resistivity_times_mean_free_path_along_worst_axis_1e-16_ohm_m2": 25.7}, "ground_state": {"method": "r²SCAN", "program": "dft", "energy_above_hull_meV_per_atom": 97, "magnetic_order": "antiferromagnetic"}, "notes_on_the_results": {"notes": ["The plasma frequency is 4.27 eV in the ab plane and 2.71 along c, with a root mean square of 3.82. On their own k-mesh, these sums have 0.44 states per eV and atom at the Fermi level.", "The resistivity times λ is 12.8 × 10⁻¹⁶ Ω m² in the ab plane and 25.7 along c, with a harmonic mean of 15.4.", "The remaining notes are on the crystal's structure and ground state.", "Another structure of this formula, one from Alexandria in space group P4/mmm too but with its atoms arranged differently, lies 83 meV per atom below the crystal.", "Only some starts reach its moments, and DFT often gives such a metal moments that the real one lacks, so this one's may not be real."]}, "run_times": {"this_property": ["r²SCAN single point with band energies, 3 runs (8 atoms, 1,960 k-points, spin-polarised): from 5 s (bands at 175 k-points) to 19 s (bands at 320 k-points) on 16 vCPUs, summing to 34 s.", "BoltzTraP2, band interpolation and Boltzmann transport, 2 runs (8 atoms, 16 bands): 6 s (75 irreducible k-points) and 8 s (175 irreducible k-points) on 4 vCPUs (AMD EPYC).", "Together these used 10 vCPU-minutes."]}}